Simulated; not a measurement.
{"formula": "ZrGeTeSe3", "space_group": "Cmc2_1", "property": "dielectric response", "method": {"name": "r²SCAN perturbation theory for the field, and r²SCAN+rVV10 finite displacements for the vibrations, at 0 K", "program": "dft", "known_error": "In our tests against measurements, in r²SCAN, electronic permittivities over 5, in transition metals' compounds, were typically 16% too high (12 crystals), and static ones under 20 in those compounds were 13% off (10, mostly measured at room temperature)."}, "notes": ["In our tests on crystals that have gaps under 1.5 eV and no Pb or Bi, the electronic permittivity was up to 40% off.", "The indices and the reflectance, at normal incidence, hold well below the gap and above the vibrations, and the polarisability is by Clausius and Mossotti's relation. A single permittivity is a mean over directions, and the single index and the reflectance follow from the mean electronic permittivity. The principal indices are listed lowest first, and the birefringence is their spread.", "Tensors have x along a and y in the plane of a and b, and a Born tensor is that of the atom at its site's listed position, with a row for each direction of the field. An element's sites are numbered in the structure's order.", "The listed frequencies are harmonic, at Γ and transverse, with each degenerate set given once. Stability away from Γ wasn't calculated.", "The static permittivity is for a cell that keeps its shape, so it leaves out any part from a piezoelectric strain.", "The values leave out spin–orbit coupling.", "The remaining notes are on the crystal's structure and ground state.", "Without spin–orbit coupling, a narrow gap in r²SCAN+rVV10 of a compound of Sb, Te, Hg or Tl can be too wide as well as too narrow."], "caution": "Some of these results are doubtful; see the notes after them.", "structure": {"cell": {"a": 3.809, "b": 15.525, "c": 10.478}, "sites": [["Zr", "4a", 0, 0.1543, 0], ["Ge", "4a", 0, 0.2779, 0.2011], ["Te", "4a", 0, 0.4029, 0.6996], ["Se", "4a", 0, 0.1207, 0.7329], ["Se", "4a", 0, 0.2275, 0.4256], ["Se", "4a", 0, 0.4737, 0.4807]], "relaxed_in": "r²SCAN+rVV10", "starting_structure": "a calculated one from the Open Quantum Materials Database"}, "values": {"static_permittivity": 13.8, "electronic_permittivity": 10.3, "ionic_permittivity": 3.52, "refractive_index": 3.21, "principal_refractive_indices": [2.818, 3.353, 3.428], "birefringence": 0.61, "reflectance_below_the_gap": 0.276, "electronic_polarisability_Å3_per_formula_unit": 28.0, "static_permittivity_tensor": [[17.8, 0, 0], [0, 8.74, 0], [0, 0, 15.0]], "electronic_permittivity_tensor": [[11.2, 0, 0], [0, 7.94, 0], [0, 0, 11.7]], "born_charges_e": [{"site": "Zr", "mean": 2.82, "tensor": [[4.23, 0, 0], [0, 1.07, -0.39], [0, -0.66, 3.18]]}, {"site": "Ge", "mean": 2.38, "tensor": [[3.52, 0, 0], [0, 1.5, 0.51], [0, 0.22, 2.12]]}, {"site": "Te", "mean": -0.68, "tensor": [[-0.85, 0, 0], [0, -0.16, -0.64], [0, -0.34, -1.02]]}, {"site": "Se1", "mean": -1.71, "tensor": [[-2.67, 0, 0], [0, -0.81, 0.43], [0, 0.44, -1.66]]}, {"site": "Se2", "mean": -2.26, "tensor": [[-2.68, 0, 0], [0, -1.22, -0.6], [0, -0.91, -2.89]]}, {"site": "Se3", "mean": -0.56, "tensor": [[-1.56, 0, 0], [0, -0.38, -0.28], [0, -0.52, 0.27]]}], "infrared_active_frequencies_cm-1": [47, 68, 68, 75, 89, 93, 99, 100, 113, 124, 126, 141, 146, 155, 159, 180, 193, 198, 199, 208, 219, 221, 239, 256, 261, 270, 275], "permittivity_that_each_adds": [0.06, 0.06, 0.11, 0.22, 0.02, 0.23, 0.01, 0.0, 0.07, 0.03, 0.27, 0.02, 0.0, 0.01, 0.01, 0.16, 1.32, 0.32, 0.02, 0.4, 0.03, 0.06, 0.02, 0.0, 0.07, 0.0, 0.02], "other_optical_frequencies_cm-1": [48, 66, 92, 123, 183, 191], "highest_polar_longitudinal_frequency_cm-1": 276}, "ground_state": {"method": "r²SCAN+rVV10", "program": "dft", "energy_above_hull_meV_per_atom": 15, "magnetic_order": "none"}, "notes_on_the_results": {"notes": ["Light that passes straight through the layers has indices of 3.353 and 3.428, which differ by 0.075. The least direct gap is only 0.65 eV in r²SCAN+rVV10, whose gaps are usually too narrow, so the electronic permittivity and the figures that grow with it may be too large. In our tests r²SCAN's ε∞ was 7% above measurement in GaAs, but 29% in Cu₂O, whose band edge has d states.", "For a field straight across the layers the static permittivity is 8.74. Of the 3.52 that the ions add to the mean permittivity, 1.32 comes from the vibration at 193 cm⁻¹ (kinetic energy 48% Se, 30% Ge and 21% Zr), 0.40 from that at 208 cm⁻¹ (46% Zr and 41% Se) and 0.32 from that at 198 cm⁻¹ (54% Zr, 30% Se and 12% Te). The lowest vibration that adds 0.1 or more is at 68 cm⁻¹ (67% Se and 19% Zr), and adds 0.11. The polar vibrations' mean frequency, weighted by what each adds and taken over inverse squares, is 134 cm⁻¹. That leaves out those under 68 cm⁻¹, which together add only 0.06.", "The lowest optical vibration's kinetic energy is 44% Te, 33% Se and 20% Ge, and the highest one's 42% Se, 25% Ge and 25% Zr."]}, "run_times": {"this_property": ["r²SCAN+rVV10 finite-difference Γ-point phonons with their ground state (12 atoms, 120 k-points): 2.0 min on 16 vCPUs (AMD EPYC).", "r²SCAN DFPT permittivity and Born charges with their ground state (12 atoms, 120 k-points, further k-points of its own for the field's response): 3.7 min on 16 vCPUs (Intel Xeon).", "Together these used 90 vCPU-minutes."]}}